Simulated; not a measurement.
{"formula": "Ba2LaSbO6", "space_group": "R-3", "property": "point defect", "of": {"defect": "O vacancy"}, "method": {"name": "HSE06 supercell at one k-point, with the atoms held where r²SCAN left them after a search in PBEsol, and corrected for its size", "program": "VASP 6.6.1, with our DFT code for the band gap and the permittivities, and pydefect 0.10.1 for the correction", "known_error": "Seven anion vacancies' levels were 0.5 eV from measured ones on average."}, "notes": ["Charges from +2 to −2 were calculated, in a supercell of 60 atoms whose images lie 10.5 Å apart. There, at one mean-value k-point, away from Γ, VASP relaxed 13 defect structures with PBEsol, and then, with r²SCAN, the best at each charge that the defect held. A relaxation stops, often at its first step in the second functional, once it is predicted to gain under 4 meV more in the first or 8 meV in the second, and that gain is counted. One that runs out of steps may have up to 50 meV left. The size correction (after Kumagai and Oba) uses a static permittivity of 20 to 27 by axis.", "The remaining notes are on the crystal's structure and ground state.", "The gap in r²SCAN is typically 20 to 30% too narrow, by our tests."], "caution": "Some of these results are doubtful; see the notes after them.", "structure": {"cell": {"a": 6.14, "c": 14.852}, "sites": [["Ba", "6c", 0, 0, 0.2517], ["La", "3a", 0, 0, 0], ["Sb", "3b", 0, 0, 0.5], ["O", "18f", 0.031, 0.4669, 0.2441]], "relaxed_in": "r²SCAN", "starting_structure": "a calculated one from the Materials Project"}, "values": {"host_band_gap_eV": 5.85, "stable_charges": null, "transition_levels": [{"charges": "+2/0", "above_valence_band_eV": 2.96, "below_conduction_band_eV": 2.9}, {"charges": "0/-2", "above_valence_band_eV": null, "below_conduction_band_eV": null}]}, "ground_state": {"method": "r²SCAN", "program": "our DFT code", "energy_above_hull_meV_per_atom": 0, "magnetic_order": "none"}, "notes_on_the_results": {"notes": ["VASP then ran HSE06 on five of the defect's structures and on the perfect cell, with the atoms held. Those are the states that were stable in r²SCAN or might become so, and the hybrid hasn't tested any other charge. The valence-band top is the perfect cell's highest level, moved by r²SCAN's step from its k-point to the true top, and the gap of 5.9 eV is HSE06's by our DFT code. These values leave out spin–orbit coupling, which hardly changes the ground state's gap.", "The study in r²SCAN has these doubts. At a charge of −2, but for the move of the conduction-band bottom to HSE06's, electrons are bound hardly more deeply than in the perfect crystal, if at all, and may lie on the host. So that charge isn't counted. Whether a charge more negative than 0 is stable isn't known, since that turns on an energy that this method can't give. The hybrid ran only on its structures, so a level beside a charge of −2 isn't settled here either.", "As the Fermi level rises through the gap, the defect's charge seems to go from +2 to 0, then −2. (+2/0) lies 2.96 eV above the valence-band top and 2.90 eV below the conduction-band bottom. It takes more than one electron at once (negative U), and there the charge +1 lies 0.10 eV higher. (0/−2) isn't settled, and came out 4.54 eV above the valence-band top and 1.32 eV below the conduction-band bottom. It takes more than one electron at once (negative U), and there the charge −1 lies 0.68 eV higher.", "Counting from the valence-band top, the study from r²SCAN's energies, in the same gap, has (+2/0) at 2.93 eV; (0/−2) at 4.60 eV. Not all of that study's levels are settled.", "At a charge of +2, its nearest Sb (at first 2.00 Å away) moves about 0.05 Å outwards, and its nearest La (at first 2.37 Å away) moves about 0.05 Å outwards. At a charge of 0, its nearest Sb (at first 2.00 Å away) moves about 0.2 Å inwards, and its nearest La (at first 2.37 Å away) moves by under 0.05 Å on average. At a charge of −2, its nearest Sb (at first 2.00 Å away) moves about 0.2 Å inwards, and its nearest La (at first 2.37 Å away) moves about 0.2 Å inwards.", "Much of the conduction-band bottom lies on La, whose 4f levels r²SCAN misplaces, so the defect's levels are less sure than usual.", "HSE06 often makes so wide a gap too narrow, by a few tenths of an eV or, in the widest, by over 2 eV, so levels may lie further from one edge or both than is given, and one just inside the true gap may be missed."]}, "run_times": {"this_property": ["Our DFT code, r²SCAN single point (10 atoms, 4×4×4 k-mesh): 7 s on 4 vCPUs (AMD EPYC).", "Our DFT code, HSE06 single point with band energies (10 atoms, 3×3×3 k-mesh, bands at 1 k-point): 16 s on 16 vCPUs (AMD EPYC).", "Our DFT code, r²SCAN single point with band energies (10 atoms, 5×5×5 k-mesh, bands at 4 k-points): 10 s on 4 vCPUs (AMD EPYC).", "Our DFT code, r²SCAN DFPT Γ-point phonons, permittivity and Born charges with their ground state (10 atoms, 4×4×4 k-mesh, further k-points of its own for the field's response): 22 s on 16 vCPUs (AMD EPYC).", "pydefect, finite-size charge corrections, 18 runs: 2 to 3 s each on 4 vCPUs, summing to 41 s.", "Its runs, timed or not, include those on the perfect crystal, and the semilocal search for the defect's structures."]}}